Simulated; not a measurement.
{"formula": "MnIn2SeS3", "space_group": "P1", "property": "lattice thermal conductivity", "of": {"temperature_K": 600}, "method": {"name": "the phonons' Boltzmann equation with three-phonon, four-phonon and isotope scattering but none by spins, and wave-like tunnelling between branches, on forces from r²SCAN+rVV10", "program": "The DFT code, phono3py 4.13 and FourPhonon 1.3, with our own scripts for the force constants", "known_error": "In our test of r²SCAN near 300 K on 44 crystals that are bonded in three dimensions, it lay typically 13% above single crystals' measured values and 50% above polycrystals', and one in ten was off by a factor of 2. None of those was a metal or a magnet, or held hydrogen."}, "notes": ["Se and S are ordered here on sites with like surroundings, over which a real sample may mix them at random. The conductivity is the ordered model's. Scattering by disorder is left out, so the disordered alloy's may be several times lower, above all where it mixes unlike masses.", "The conductivity is a mean over directions, for the perfect lattice as it is at 0 K, whether or not that survives to this temperature.", "The force constants were fitted to the forces in 142 randomly displaced supercells, with Born charges found by perturbation theory with PBEsol+U, on the crystal as relaxed in that, with a U of 3.9 eV on Mn.", "The forces are those of the antiferromagnetic state that was calculated, at 0 K. Heat that the spins carry is left out, and so is their scattering of phonons. That scattering would lower the lattice's part, above all where the spins are disordered. In our test at 300 K, MnF₂, MnO and MnTe, and NiO and Fe₂O₃ with a U, came out at 0.7 to 1.4 times their measured conductivities, but Cr₂O₃ at 3.4 times.", "The strongest bonds set the cubic forces' share, which says little of a loosely held atom.", "The carriers' medians are weighted by the heat that each mode carries, and that of the free path needn't be the product of the other two. These medians follow whichever modes still carry the heat, so more scattering can raise them.", "Branches are counted from the lowest at each wavevector.", "The phonons' mesh has 1,521 wavevectors, and a listed mode's share of the heat is that of all its equivalent wavevectors together. The modes nearest Γ also stand for the longer waves that the mesh misses, so their shares, and those of the lowest frequencies, depend on the mesh. The four-phonon rates are sampled at random, so the lifetime and share of a mode that is scattered mostly that way can be far off.", "Tunnelling between branches is in the conductivity, and is left out of the shares of the heat and of the medians.", "An element's sites are numbered in the order in which the structure lists them.", "The heat capacity and the diffusivity too are the vibrations' alone.", "Wavevectors q are in the reciprocal axes of the conventional cell.", "The remaining notes are on the crystal's structure and ground state.", "Without a U, the gap in r²SCAN+rVV10 of a compound with moments on an open d shell can be several times too narrow.", "r²SCAN+rVV10 can choose the wrong magnetic order, or give one to a crystal that really has none."], "structure": {"cell": {"a": 5.595, "b": 5.634, "c": 6.836, "alpha": 113.71, "beta": 113.7, "gamma": 90.39}, "sites": [["Mn", "1a", 0, 0, 0], ["In", "1a", 0.2358, 0.7473, 0.4897], ["In", "1a", 0.4888, 0.5038, 0.9924], ["Se", "1a", 0.6385, 0.1366, 0.7183], ["S", "1a", 0.0934, 0.6168, 0.7373], ["S", "1a", 0.3769, 0.3648, 0.2511], ["S", "1a", 0.8595, 0.8963, 0.2511]], "relaxed_in": "r²SCAN+rVV10", "starting_structure": "a calculated one from the Open Quantum Materials Database"}, "values": {"conductivity_W_per_m_K": 2.4, "conductivity_by_axis_W_per_m_K": {"a": 2.0, "b": 2.1, "c": 2.8}, "principal_conductivities_W_per_m_K": [2.0, 2.1, 3.0], "isotopically_pure_conductivity_W_per_m_K": 2.4, "conductivity_in_100_nm_grains_W_per_m_K": 1.6, "conductivity_by_axis_within_one_100_nm_grain_W_per_m_K": {"a": 1.4, "b": 1.4, "c": 1.9}, "frequency_below_which_heat_is_carried_in_100_nm_grains_cm-1": {"50%": 38, "90%": 72}, "percent_of_heat_by_the_lowest_three_branches_in_100_nm_grains": 86, "lattice_thermal_diffusivity_mm2_per_s": 1.5, "isochoric_heat_capacity_MJ_per_m3_K": 1.6, "heat_carriers": {"median_free_path_nm": 42, "median_speed_km_per_s": 2.1, "median_lifetime_ps": 19, "percent_of_heat_capacity_that_carries_half_the_heat": 0.81}, "frequency_below_which_heat_is_carried_cm-1": {"50%": 34, "90%": 61}, "percent_of_heat_by_frequency_cm-1": {"0 to 10": 5, "10 to 20": 19, "20 to 30": 19, "30 to 40": 24, "40 to 50": 17, "50 to 60": 6, "60 to 70": 3, "70 to 80": 3, "over 80": 5}, "percent_of_heat_by_branch": {"1": 31, "2": 33, "3": 27, "4": 2, "5": 2, "6": 1, "7 to 21": 3}, "modes_that_carry_the_most_heat": [{"branch": 3, "at": "q = (1/13, 0, 0)", "equivalent_wavevectors": 2, "frequency_cm-1": 18, "speed_km_per_s": 3.5, "lifetime_ps": 66, "percent_of_heat": 1.9}, {"branch": 3, "at": "q = (0, 1/13, 0)", "equivalent_wavevectors": 2, "frequency_cm-1": 18, "speed_km_per_s": 3.5, "lifetime_ps": 64, "percent_of_heat": 1.8}, {"branch": 1, "at": "q = (0, 1/13, 0)", "equivalent_wavevectors": 2, "frequency_cm-1": 9, "speed_km_per_s": 2.3, "lifetime_ps": 130, "percent_of_heat": 1.5}, {"branch": 1, "at": "q = (1/13, 0, 0)", "equivalent_wavevectors": 2, "frequency_cm-1": 9, "speed_km_per_s": 2.4, "lifetime_ps": 100, "percent_of_heat": 1.4}, {"branch": 3, "at": "q = (1/13, 0, −1/9)", "equivalent_wavevectors": 2, "frequency_cm-1": 25, "speed_km_per_s": 3.8, "lifetime_ps": 34, "percent_of_heat": 1.3}, {"branch": 3, "at": "q = (1/13, −1/13, 0)", "equivalent_wavevectors": 2, "frequency_cm-1": 22, "speed_km_per_s": 3.3, "lifetime_ps": 50, "percent_of_heat": 1.2}, {"branch": 3, "at": "q = (0, 1/13, −1/9)", "equivalent_wavevectors": 2, "frequency_cm-1": 25, "speed_km_per_s": 3.8, "lifetime_ps": 32, "percent_of_heat": 1.2}, {"branch": 3, "at": "q = (0, 0, 1/9)", "equivalent_wavevectors": 2, "frequency_cm-1": 23, "speed_km_per_s": 3.5, "lifetime_ps": 39, "percent_of_heat": 1.1}], "heat_capacity_weighted_anharmonic_linewidth_percent_of_frequency": 3.4, "cubic_forces_at_classical_thermal_displacements_percent_of_harmonic": 29, "four_phonon_percent_of_heat_carrying_phonons_scattering": 20, "tunnelling_percent_of_conductivity": 4}, "ground_state": {"method": "r²SCAN+rVV10", "program": "dft", "energy_above_hull_meV_per_atom": 48, "magnetic_order": "antiferromagnetic"}, "notes_on_the_results": {"notes": ["The direction of the lowest principal value lies 28° from a.", "The conductivity would be 25% higher without four-phonon scattering, and unchanged in the relaxation-time approximation.", "Our own correction for the longest sound waves, which phono3py's mesh samples poorly, gives 12% of the conductivity.", "The grains' walls are taken to scatter every phonon. The conductivity in grains includes 0.10 W/(m K) of tunnelling, which was calculated again with the walls' scattering added to the modes' widths. The values by axis within one grain include tunnelling.", "Tunnelling isn't calculated again for the mean values without four-phonon scattering and with one isotope of each element, but is held at 0.10 W/(m K).", "By the fitted force constants, the lowest optical mode at Γ is 74 cm⁻¹, with 48% of its kinetic energy on In (27% on In2 and 21% on In1), 25% on Se, 14% on Mn and 14% on S; and the lowest mode of the waves that double the cell, at q = (1/2, 1/2, 0), is 33 cm⁻¹, with 58% of its kinetic energy on In (37% on In1 and 21% on In2), 20% on Se and 13% on S. Under 40 cm⁻¹ the fit can be off by tens of cm⁻¹, and can hide a weak instability. A mode can be low because its atoms are heavy, so these shares needn't show which atom is held most loosely.", "A separate calculation of its harmonic spectrum, by frozen waves, found no imaginary mode at its own wavevectors."]}, "run_times": {"this_property": ["Drawing of randomly displaced supercells: 2 s on 4 vCPUs (AMD EPYC).", "r²SCAN+rVV10 single point, 146 runs (spin-polarised): from 15 s (42 atoms, 6 k-points) to 90 s (70 atoms, 12 k-points) on 16 vCPUs (AMD EPYC), summing to 78 min.", "PBEsol+U single point (14 atoms, 32 k-points, spin-polarised): 22 s on 4 vCPUs (AMD EPYC).", "PBEsol+U single point (14 atoms, 126 k-points, spin-polarised): 19 s on 16 vCPUs (AMD EPYC).", "PBEsol+U relaxation (14 atoms, 32 k-points, spin-polarised, 5 steps): 16 s on 16 vCPUs (AMD EPYC).", "PBEsol+U single point with band energies, 2 runs (14 atoms, 126 k-points, spin-polarised): 20 s (bands at 14 k-points) and 37 s (bands at 110 k-points) on 16 vCPUs (AMD EPYC).", "PBEsol+U DFPT permittivity and Born charges with their ground state (14 atoms, 72 k-points, further k-points of its own for the field's response, spin-polarised): 2.9 min on 16 vCPUs (AMD EPYC).", "phono3py and FourPhonon, phonon Boltzmann transport with three-phonon scattering and randomly sampled four-phonon processes, after a fit of force constants to given forces (7 atoms, 1,521 three-phonon q-points): 10 min on 16 vCPUs (AMD EPYC).", "Together these used 25 vCPU-hours."]}}